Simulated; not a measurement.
{"formula": "RhSbSe", "space_group": "P2_13", "property": "point defect", "of": {"defect": "Cl on Se's site"}, "method": {"name": "DD-RSH-CAM supercell at one k-point, with the atoms held where r²SCAN left them after a search in PBEsol, and corrected for its size", "program": "VASP 6.6.1, with our DFT code for the band gap and the permittivities, and pydefect 0.10.1 for the correction", "known_error": "Seventeen donors' levels were 0.19 eV from measured ones on average, but the six deeper than 0.1 eV were 0.4 off and the worst 1.7."}, "notes": ["Charges from +1 to −1 were calculated, in a supercell of 48 atoms whose images lie 10.8 Å apart. There, at one mean-value k-point, away from Γ, VASP relaxed ten defect structures with PBEsol, and then, with r²SCAN, the best at each charge that the defect held. A relaxation stops, often at its first step in the second functional, once it is predicted to gain under 4 meV more in the first or 8 meV in the second, and that gain is counted. One that runs out of steps may have up to 50 meV left. The size correction (after Kumagai and Oba) uses a static permittivity of 25.", "Only the nearest neighbours are listed, so longer bonds may be left out.", "A shallow level's depth isn't the hybrid's own, since the model takes its mass and permittivity from the study in r²SCAN."], "caution": "Some of these results are doubtful; see the notes after them.", "values": {"host_band_gap_eV": 1.01, "stable_charges": [1, 0], "further_charges_may_be_stable": true, "transition_levels": [{"charges": "+1/0", "above_valence_band_eV": 0.96, "below_conduction_band_eV": 0.05, "kind": "shallow donor"}]}, "structure": {"cell": {"a": 6.224}, "sites": [["Rh", "4a", 0.2539, 0.2539, 0.2539], ["Sb", "4a", 0.6271, 0.6271, 0.6271], ["Se", "4a", 0.8713, 0.8713, 0.8713]], "relaxed_in": "r²SCAN", "starting_structure": "a calculated one from the Materials Project"}, "ground_state": {"method": "r²SCAN", "program": "our DFT code", "energy_above_hull_meV_per_atom": 0, "magnetic_order": "none"}, "notes_on_the_results": {"notes": ["VASP then ran DD-RSH-CAM on two of the defect's structures and on the perfect cell, with the atoms held. Those are the states that were stable in r²SCAN or might become so, and the hybrid hasn't tested any other charge. The valence-band top is the perfect cell's highest level, moved by r²SCAN's step from its k-point to the true top, and the gap of 1.0 eV is DD-RSH-CAM's by our DFT code. These values leave out spin–orbit coupling, which narrows the ground state's gap by 0.05 eV. DD-RSH-CAM's share of exact exchange falls from 100% at short range to 5% at long range, which is the inverse of the crystal's electronic permittivity, and is half way between at 0.4 Å. Where a band edge is made of d levels whose shell isn't full, DD-RSH-CAM's gap can be far too wide: by 1 to 3 eV in the monoxides from MnO to NiO (Liu et al., 2020, J. Phys.: Condens. Matter 32, 015502). In our tests it is 0.7 eV too wide in TiO₂, whose shell is empty, and in LiCoO₂, whose cobalt has no moment, it is 6.5 eV where HSE06 gives 4.2.", "As the Fermi level rises through the gap, the defect's charge goes from +1 to 0. (+1/0) is shallow: no deeper state of its electron was found, and a hydrogen-like model with a calculated band mass of 2.3 free-electron masses binds it by roughly 0.051 eV. No negative state was found to be stable in the gap.", "Counting from the valence-band top, the study from r²SCAN's energies, in HSE06's gap of 1.2 eV, has (+1/0) shallow, about 0.051 eV from the conduction-band bottom by a hydrogen-like model.", "At a charge of +1, it has 3 Rh at 2.59 to 2.63 Å and 1 Sb at 2.70 Å, where Se had 3 Rh at 2.57 Å and 1 Sb at 2.63 Å.", "In DD-RSH-CAM some of the charge is in a band at a charge of 0, so that state is left out.", "This method can miss carriers that trap themselves on low-spin Co in its oxides, so it may miss one on Rh here, and a shallow level may in truth be deep. At a charge of −1 the extra electrons spread widely from each of the search's usual starting structures that settled in PBEsol, whose conduction band lies too low. So four distorted starting structures were relaxed again at a k-point where that band lies 0.12 eV higher. None gave a settled structure with those electrons localised in the gap. A DX centre isn't ruled out.", "These further numbers aren't settled. A state at a charge of 0 isn't counted, since some of the charge is in a band. If it is counted, then by DD-RSH-CAM's own states, at +1 and 0, (+1/0) lies 0.11 eV below the conduction-band bottom. The energy of so spread an electron depends on the cell. At its one k-point, the perfect crystal's lowest empty level lies 0.15 eV above the conduction-band bottom, and the electron gains up to 0.10 eV by exchange with itself.", "The remaining notes are on the crystal's structure and ground state.", "Without spin–orbit coupling, a narrow gap in r²SCAN of a compound of Sb, Te, Hg or Tl can be too wide as well as too narrow."]}, "run_times": {"this_property": ["Our DFT code, r²SCAN DFPT permittivity and Born charges with their ground state (12 atoms, 5×5×5 k-mesh, further k-points of its own for the field's response): 32 s on 16 vCPUs (AMD EPYC).", "Our DFT code, RPA@r²SCAN dielectric matrix at one q-point with its ground state (12 atoms, 4 k-points, 1,006 empty bands, 150 eV screening cutoff): 22 s on 16 vCPUs (AMD EPYC).", "Our DFT code, DD-RSH-CAM single point, 2 runs (12 atoms, 54 k-points): 61 to 65 s each on 16 vCPUs (AMD EPYC).", "Our DFT code, DD-RSH-CAM's screened stand-in single point with band energies (12 atoms, 54 k-points, bands at 5 k-points): 2.5 min on 16 vCPUs (AMD EPYC).", "Our DFT code, HSE06 single point with band energies (12 atoms, 54 k-points, bands at 5 k-points): 1.7 min on 16 vCPUs (AMD EPYC).", "Our DFT code, HSE06 single point (12 atoms, 54 k-points): 33 s on 16 vCPUs (AMD EPYC).", "Our DFT code, r²SCAN single point with band energies (12 atoms, 5×5×5 k-mesh, bands at 4 k-points): 10 s on 4 vCPUs (AMD EPYC).", "Our DFT code, r²SCAN DFPT Γ-point phonons, permittivity and Born charges with their ground state (12 atoms, 5×5×5 k-mesh, further k-points of its own for the field's response): 73 s on 16 vCPUs (AMD EPYC).", "pydefect, finite-size charge corrections, 10 runs: 2 s each on 4 vCPUs, summing to 20 s.", "Its runs, timed or not, include those on the perfect crystal, and the semilocal search for the defect's structures."]}}